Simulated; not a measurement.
{"formula": "Co4Ni5", "space_group": "I4/mmm", "property": "magnetic moments under pressure", "method": {"name": "r²SCAN, from cells of slightly less and more volume with the shape and atoms relaxed, at 0 K", "program": "dft", "known_error": "In our tests of r²SCAN on three strongly magnetic metals, the net moment's fall with pressure was within 12% of the measured one in two of them, but three times too small in YFe₂, and in 29 crystals whose d ln m/d ln V was 1 or more, another meta-GGA found no magnetic order in half, and typically differed by a factor of two in the rest."}, "notes": ["The remaining notes are on the crystal's structure and ground state.", "r²SCAN puts the magnetic metals Cr, Fe and Co too low in energy beside many of their compounds, so one that has been made can seem unstable, most of all where that element is among its competing phases.", "r²SCAN can give a metal moments that are too large, or that the real one lacks, and can choose the wrong order."], "structure": {"cell": {"a": 7.414, "c": 3.468}, "sites": [["Co", "8i", 0.3365, 0, 0], ["Ni", "2a", 0, 0, 0], ["Ni", "8h", 0.3325, 0.3325, 0]], "relaxed_in": "r²SCAN", "starting_structure": "a calculated one from the Alexandria database"}, "values": {"log_moment_slope_with_log_volume": 0.48, "hydrostatic_bulk_modulus_GPa": 219}, "ground_state": {"method": "r²SCAN", "program": "dft", "energy_above_hull_meV_per_atom": 23, "magnetic_order": "ferromagnetic"}, "notes_on_the_results": {"notes": ["With 2% less and more volume (steps of 0.02 in ln V), and the shape and atoms relaxed, in the same magnetic order, the pressure changes by +4.62 and −4.15 GPa, which is a bulk modulus of 219 GPa. Each 1% of volume changes a by 0.32% and c by 0.36%.", "The integral of the spin density's size, which is 1.43 μB per atom, changes by −0.88% when squeezed and by +1.02% when stretched, so d ln m/d ln V is 0.48. The net moment changes by −0.075 and +0.098 μB per formula unit."]}, "run_times": {"this_property": ["r²SCAN relaxation in a fixed cell, 7 runs (9 atoms, 1,029 k-points, spin-polarised, 3 steps): 20 to 30 s each on 16 vCPUs (AMD EPYC), summing to 2.8 min."]}}